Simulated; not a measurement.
{"property": "capture of carriers at a defect's level", "host": "wurtzite AlN", "formula": "AlN", "space_group": "P6_3mc", "defect": "Li on a site of Al next to S on a site of N", "symbol": "Li_Al–S_N", "level": "(0/-1)", "series": ["Capture at the levels of Li_Al–S_N in wurtzite AlN", "Capture at the (0/-1) level of Li_Al in wurtzite AlN, alone and with a neighbouring defect", "Capture at the (0/-1) level of S_N in wurtzite AlN, alone and with a neighbouring defect"], "method": "Every value is calculated by DFT, and not measured, in our plane-wave PAW DFT code. Each is under its method's name: the screened hybrid HSE06; DD-r²SCAN, which is r²SCAN with a share of 1/ε∞ = 0.236 of unscreened exact exchange; the middle-range hybrid HISS; or plain r²SCAN, whose gap is too narrow. The cell has 160 sites, on r²SCAN's lattice, with one mean-value k-point and smooth cutoffs centred on 480 eV (HSE06 and HISS) and 510 eV (DD-r²SCAN and r²SCAN). Each charge's start came from a search of many sites, shapes and spins in r²SCAN and HSE06, on an earlier build. HSE06 relaxed those starts. To find two states that a downhill path joins, one charge's structure is then given the other charge and relaxed. Each method relaxed both states at those spins, and followed each along the line through the minima, with closed shells kept unpolarised. Lower electronic states were searched for at both minima's structures, and not at the other points. The points take a looser SCF tolerance than the default, which moved a test's energy by under 0.2 meV. Where the carrier leaves its orbital on the defect, the difference of the two curves is extended as a straight line. Levels have Kumagai and Oba's correction (Phys. Rev. B 89, 195205), and count from that method's own band edges. The ions beyond the cell are added, as a second vibration that a point charge displaces, to the relaxation energies, Huang–Rhys factors, light, barriers and cross-sections. Cross-sections follow Alkauskas, Yan and Van de Walle (Phys. Rev. B 90, 075202), on each method's anharmonic curves. All take HSE06's electron–phonon coupling with the bands within 26 meV of the edge, uncorrected for the cell's charge, and a point charge's Sommerfeld factor at HSE06's harmonic mean mass. That analysis is by our own code. There is no spin–orbit coupling, dispersion term, vibrational entropy or narrowing of the gap by vibrations.", "lab_check": {"result": "This kind missed most of the marks that were set before it was compared with measurements. Only its levels passed. The figures are HSE06's, mostly for Si, Ge and GaN, and no gate oxide or silicon nitride was checked.", "levels": "Passed in HSE06 and DD-r²SCAN, and missed in the other two. 55 of 57 were found, and missed by 0.13 eV on average (10% of the gap), and by up to 0.67. DD-r²SCAN's missed by 0.13, HISS's by 0.18 and r²SCAN's by 0.28. Differences within a host missed by 0.14 eV, which is 90% of their mean size, though those over 0.2 eV had the right sign in 93% of pairs. The only three in oxides (Ga₂O₃ and ZnO) were all about 0.4 eV too shallow (34 to 71% of their depth). HSE06's gaps of GaN and AlN are 8% too narrow, and the other hybrids' 5 to 16% too wide. Oxides' gaps may be further off.", "relaxation_energies": "Missed. 20 were too large by 0.17 eV on average (53% of the measured mean), as an offset and not a factor, and the other hybrids' were larger still. In GaN about 0.07 eV of that comes from how the measured ones are defined. Changes within a host were good to 28%, and those over 0.1 eV had the right sign in 96% of pairs. Ten phonon energies were 37% too low, largely as they leave out the ions beyond the cell.", "light": "Missed. All 16 energies were too low, by 0.45 eV on average (17%; DD-r²SCAN's missed by 12% and HISS's by 11%) and by up to 1.3 in ZnO, though changes over 0.2 eV within a host all had the right sign. Ten widths in GaN were within 11% on average, but their order was unreliable.", "cross_sections": "Missed badly. 30 of 44 got a value. The 16 that release under three times their relaxation energy were off by a median factor of 10, and by up to 10⁵. The other 14 were off by a median factor of about 6,000, and by up to 10¹⁰ or more, nearly all too low, as were all 7 at attractive centres.", "barriers": "Missed. The cross-sections' own had a value for only 11, which missed by 0.02 eV on average, or as much as their size. Of the 16 classical barriers on the curves, 8 were under 0.1 eV, and the rest were 0.12 to 2.3 eV. So a high barrier or a small cross-section here doesn't show that the real capture is slow."}, "known_error": "A random sample, of 69 levels of 25 defects, was repeated in HSE06 in a cell about twice as large, at one k-point. In gaps over 2 eV the levels moved by 0.3% of the gap on average, the relaxation energies by 1.5% of their mean and the barriers by 5% of theirs. In narrower gaps those were 1.3%, 7% and 27%, the last mostly in a few cases. Cross-sections typically moved under twofold, but at worst by over 10⁵ (in Ge). By the later, fuller set of those repeats, about one in nine distances between the minima, and one in seven Huang–Rhys factors, moved by 10% or more. Searching 26 crossings in all coordinates changed their barriers by about 20% of their mean, and lowered 5 by over 0.1 eV. In a small cell, VASP's HSE06 repeated 172 sums of the two relaxation energies to 0.3% of their mean in the wider gaps, and to 0.5% in the narrower. In one more it ended in another electronic state, and was 55% higher. A barrier that rests on an extended curve is rough. Searching 61 defects again, with three times the random moves, found a lower state at 7 of their 183 stable charges (4%).", "definitions": "Q is the mass-weighted distance along the straight line from the higher charge's minimum (x = 0) to the lower's (x = 1). A charge's relaxation energy is its energy at the other's structure above its own minimum. Its phonon energy is from the cell's curvature along Q about that minimum, and its Huang–Rhys factor counts the phonons in its relaxation. A barrier on the curves is the least classical energy at which the two states meet, with the carrier at its band's edge. Tunnelling or a crossing off the line can make a real activation energy far lower, and a repulsive centre's field adds to it. Marcus's is (released − λ)²/4λ, for the mean relaxation energy λ, where the two are within twofold. A capture is inverted if it releases more than the final charge's relaxation energy. Light's energies are vertical ones, between the level and that band's edge. They're given where they lie in the gap and both charges keep the carrier on the defect, and don't show that it glows. A width is at half height, for a Gaussian. It takes one vibration along the line for all those in the cell, and so is narrower than they would give wherever soft and stiff ones both take part. A cross-section is for direct capture by many phonons alone, into one final structure, and is the coefficient over √(3kT/m), with the density-of-states mass. It leaves out capture through excited or hydrogen-like states, other vibrations, Auger capture and light, so a real one can be far larger. The carrier is taken to be in its band, though many oxides trap holes by themselves. A host's atom between the sites, with an empty site beside it, has sometimes just swung aside by about 1 Å, with its bonds whole. A small v is a vacancy.", "notes_with_values_in_HSE06_unless_they_name_another_method": ["Some of these results are doubtful; see the notes after them."], "band_gap_eV": {"HSE06": 5.59, "DD-r²SCAN": 6.65, "HISS": 6.62, "r²SCAN": 4.91}, "level_above_valence_band_eV": {"HSE06": 1.31, "DD-r²SCAN": 1.85, "HISS": 1.78, "r²SCAN": 0.83}, "distance_between_the_minima_u½Å": {"HSE06": 1.21, "DD-r²SCAN": 1.24, "HISS": 1.26, "r²SCAN": 1.1}, "longest_move_of_an_atom_Å": {"HSE06": 0.19, "DD-r²SCAN": 0.2, "HISS": 0.21, "r²SCAN": 0.17}, "part_of_each_relaxation_energy_from_ions_beyond_the_cell_eV": 0.2, "states": [{"charge": 0, "net_spin_μB": 1, "structure_in_HSE06": "One Li lies 0.46 Å from a 4-fold site of Al, with 3 N at 1.88 to 2.21 Å and 1 S at 2.17 Å. One S lies on a 4-fold site of N, with 1 Li at 2.17 Å and 3 Al at 2.19 to 2.26 Å. Those two atoms are 2.17 Å apart.", "relaxation_energy_eV": {"HSE06": 0.75, "DD-r²SCAN": 0.86, "HISS": 0.92, "r²SCAN": 0.49}, "phonon_energy_meV": {"HSE06": 57, "DD-r²SCAN": 59, "HISS": 60, "r²SCAN": 54}, "Huang_Rhys_factor": {"HSE06": 11.0, "DD-r²SCAN": 13.0, "HISS": 14.0, "r²SCAN": 7.2}}, {"charge": -1, "net_spin_μB": 0, "structure_in_HSE06": "One Li lies 0.42 Å from a 4-fold site of Al, with 3 N at 1.96 to 1.98 Å and 1 S at 2.18 Å. One S lies on a 4-fold site of N, with 1 Li at 2.18 Å and 3 Al at 2.18 to 2.22 Å. Those two atoms are 2.18 Å apart.", "relaxation_energy_eV": {"HSE06": 0.87, "DD-r²SCAN": 0.94, "HISS": 0.99, "r²SCAN": 0.76}, "phonon_energy_meV": {"HSE06": 64, "DD-r²SCAN": 66, "HISS": 67, "r²SCAN": 65}, "Huang_Rhys_factor": {"HSE06": 12.0, "DD-r²SCAN": 13.0, "HISS": 14.0, "r²SCAN": 10.0}}], "electron_capture": {"reaction": "Li_Al–S_N(0) + e⁻ → Li_Al–S_N(-1)", "centre": "neutral", "energy_released_eV": {"HSE06": 4.29, "DD-r²SCAN": 4.79, "HISS": 4.84, "r²SCAN": 4.07}, "barrier_on_the_curves_eV": {"HSE06": "over 2.5", "DD-r²SCAN": "over 2.5", "HISS": "over 2.5", "r²SCAN": "over 2.5"}, "Marcus's_barrier_eV": {"HSE06": "over 2.5", "DD-r²SCAN": "over 2.5", "HISS": "over 2.5", "r²SCAN": "over 2.5"}, "emitted_light_eV": {"HSE06": 3.42, "DD-r²SCAN": 3.85, "HISS": 3.85, "r²SCAN": 3.31}, "its_width_at_0_K_eV": {"HSE06": 0.6, "DD-r²SCAN": 0.62, "HISS": 0.63, "r²SCAN": 0.58}, "absorbed_light_that_frees_the_carrier_eV": {"HSE06": 5.04, "DD-r²SCAN": 5.66, "HISS": 5.76, "r²SCAN": 4.56}, "doubts_on_the_cross_section": "In HSE06 the capture releases over three times its relaxation energy, where one vibration gives far too little, and other routes usually take over.", "direct_multiphonon_cross_section_at_300_K_cm²": {"HSE06": "under 1e-24", "DD-r²SCAN": "under 1e-24", "HISS": "under 1e-24", "r²SCAN": "under 1e-24"}, "in_HSE06": {"coupling_eV_per_u½Å": 0.0082, "coupling_taken_at": "Li_Al–S_N(0)", "Sommerfeld_factor_at_300_K": 1.0}}, "hole_capture": {"reaction": "Li_Al–S_N(-1) + h⁺ → Li_Al–S_N(0)", "centre": "attractive", "energy_released_eV": {"HSE06": 1.31, "DD-r²SCAN": 1.85, "HISS": 1.78, "r²SCAN": 0.83}, "barrier_rests_on_an_extended_curve_in": "HSE06, DD-r²SCAN, HISS and r²SCAN", "Marcus's_barrier_eV": {"HSE06": 0.08, "DD-r²SCAN": 0.25, "HISS": 0.18, "r²SCAN": 0.02}, "emitted_light_eV": {"HSE06": 0.56, "DD-r²SCAN": 0.99, "HISS": 0.86, "r²SCAN": 0.34}, "its_width_at_0_K_eV": {"DD-r²SCAN": 0.57, "HISS": 0.6}, "absorbed_light_that_frees_the_carrier_eV": {"HSE06": 2.18, "DD-r²SCAN": 2.8, "HISS": 2.77, "r²SCAN": 1.6}, "doubts_on_the_cross_section": "A value over 2.7e-14 cm² passes what s-wave scattering allows at 300 K, so it only shows that the capture is very fast.", "direct_multiphonon_cross_section_at_300_K_cm²": {"HSE06": 1.5e-13, "DD-r²SCAN": 4.3e-15, "HISS": 2e-14, "r²SCAN": 2e-13}, "its_range_among_the_hybrids_in_decades": 1.5, "in_HSE06": {"coupling_eV_per_u½Å": 0.11, "coupling_taken_at": "Li_Al–S_N(0)", "Sommerfeld_factor_at_300_K": 16.0, "coefficient_at_300_K_cm³_per_s": 1.4e-06, "cross_section_cm²": {"150 K": 2.6e-13, "450 K": 1.2e-13}, "its_activation_energy_near_300_K_eV": -0.02}}, "agreement_between_methods": {"the_level_lies": {"in the gap's lower half": "HSE06, DD-r²SCAN, HISS and r²SCAN"}, "the_lower_barrier_on_the_curves_is": {"the hole's": "HSE06, DD-r²SCAN, HISS and r²SCAN"}, "the_electron's_capture_is": {"inverted": "HSE06, DD-r²SCAN, HISS and r²SCAN"}, "the_hole's_capture_is": {"inverted": "HSE06, DD-r²SCAN, HISS and r²SCAN"}, "range_of_λ_among_the_hybrids_as_percent_of_its_mean": 17}, "atoms_in_HSE06": {"orbital_that_takes_the_carrier": "By Löwdin's projections at x = 0.5 and one k-point, which can make like atoms differ, it has 64% on N3 (mostly p), 6% on N4 (mostly p) and 6% on N5 (mostly p), and 5% on the half of the atoms that is furthest from the defect.", "bonds_and_near_distances_that_change_most_Å_from_0_to_-1": ["N3–Li1 2.206 → 1.982", "N3–Al5 1.900 → 1.821", "Al4–N3 1.899 → 1.820", "N1–Li1 1.880 → 1.955", "N2–Li1 1.881 → 1.956", "N3–Al6 1.891 → 1.824"], "columns": "atom | place at x = 0, in Å from the defect's middle | move to x = 1, in Å | moments at x = 0 and 1, in μB | Bader charges likewise", "nearest_atoms": ["Li1 | 0.91 0.53 0.25 | -0.06 -0.04 0.17 | 0.02 0.00 | 0.85 0.85", "S1 | -0.91 -0.53 -0.25 | -0.02 -0.01 -0.06 | 0.04 0.00 | -1.65 -1.67", "N1 | 2.22 -0.67 -0.36 | -0.01 0.01 -0.01 | 0.01 0.00 | -2.43 -2.44", "N2 | 0.53 2.27 -0.36 | 0.00 -0.01 -0.01 | 0.01 0.00 | -2.43 -2.44", "Al1 | -2.79 0.43 0.35 | 0.01 -0.01 0.00 | 0.00 0.00 | 2.46 2.46", "Al2 | -1.03 -2.63 0.34 | 0.00 0.02 0.00 | 0.00 0.00 | 2.46 2.46", "N3 | 0.50 0.29 2.41 | 0.02 0.01 -0.04 | 0.66 0.00 | -1.83 -2.44", "Al3 | -1.01 -0.58 -2.51 | -0.01 -0.01 -0.02 | 0.01 0.00 | 2.46 2.46", "Al4 | 2.12 -0.64 2.74 | -0.06 0.05 0.02 | 0.03 0.00 | 2.48 2.48", "Al5 | 0.51 2.16 2.74 | 0.01 -0.08 0.02 | 0.03 0.00 | 2.48 2.48", "Al6 | -1.11 -0.64 2.75 | 0.08 0.05 -0.01 | 0.02 0.00 | 2.49 2.48", "N4 | 2.07 -0.60 4.64 | 0.03 -0.01 0.04 | 0.04 0.00 | -2.45 -2.49", "N5 | 0.51 2.10 4.65 | 0.00 0.03 0.03 | 0.04 0.00 | -2.45 -2.49"]}, "curves_in_HSE06": {"columns": "x | Q in u½Å | the cell's energy in eV above its own minimum, of Li_Al–S_N(0) | of Li_Al–S_N(-1). Brackets mark a point that the curve leaves out, as one charge's electrons are changing their state there or before it, and a dash one that wasn't obtained.", "points": ["-2.22 | -2.70 | 2.588 | 5.960", "-1.61 | -1.95 | 1.390 | 4.072", "-1.04 | -1.26 | 0.593 | 2.587", "-0.49 | -0.60 | 0.137 | 1.446", "0.00 | 0.00 | 0.000 | 0.671", "0.25 | 0.30 | 0.036 | 0.385", "0.50 | 0.61 | 0.143 | 0.174", "0.75 | 0.91 | 0.321 | 0.044", "1.00 | 1.21 | (0.547) | 0.000", "1.45 | 1.75 | (0.774) | 0.150", "1.89 | 2.29 | – | 0.616", "2.31 | 2.81 | – | 1.419", "2.75 | 3.33 | – | 2.624"]}, "host_crystal": {"primitive_cell_Å": ["3.1071 0.0000 0.0000", "-1.5536 2.6908 0.0000", "0.0000 0.0000 4.9789"], "supercell_matrix": [[-4, 0, 0], [1, -2, 2], [2, 5, 0]], "nearest_image_Å": 12.4, "means_over_directions_in_r²SCAN": {"optical_permittivity": 4.24, "static_permittivity": 8.23, "mean_longitudinal_optical_phonon_meV": 113}, "masses_of_one_band_and_valley_in_HSE06": {"electron": {"density_of_states": 0.3, "harmonic_mean": 0.3}, "hole": {"density_of_states": 1.6, "harmonic_mean": 0.64}}}, "notes_on_the_results": {"notes_with_values_in_HSE06_unless_they_name_another_method": ["In HSE06 the carrier changes its orbital on the defect between the minima. The curves keep to one orbital, so barriers beyond that change are less sure."]}, "run_times": ["HSE06 relaxation and search for lower electronic states in our DFT code, 3 runs (160 atoms): 18 to 34 s each on one H100.", "HSE06 in our DFT code: both charges' relaxations, the points of both curves, and the searches for lower electronic states (160 atoms): 130 s on one H100.", "HSE06 relaxation of the perfect supercell, and band edges in the primitive cell, in our DFT code (160 atoms): 16 s on one H200.", "HSE06 electron–phonon couplings with the band edges in our DFT code (160 atoms): 77 s on one H100.", "DD-r²SCAN in our DFT code: both charges' relaxations, the points of both curves, and the searches for lower electronic states (160 atoms): 141 s on one H100.", "DD-r²SCAN relaxation of the perfect supercell, and band edges in the primitive cell, in our DFT code (160 atoms): 17 s on one H200.", "HISS in our DFT code: both charges' relaxations, the points of both curves, and the searches for lower electronic states (160 atoms): 246 s on one H100.", "HISS relaxation of the perfect supercell, and band edges in the primitive cell, in our DFT code (160 atoms): 34 s on one H200.", "r²SCAN in our DFT code: both charges' relaxations, the points of both curves, and the searches for lower electronic states (160 atoms): 451 s on 32 vCPUs (Intel Xeon 6975P-C).", "r²SCAN relaxation of the perfect supercell, and band edges in the primitive cell, in our DFT code (160 atoms): 12 s on one H200."]}